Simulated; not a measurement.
{"formula": "ZrPd3", "space_group": "P6_3/mmc", "property": "relaxed structure and ground state", "method": {"name": "vdW-DF2", "program": "VASP 6.6.1", "in_general": "The crystal is relaxed with density functional theory in VASP, a plane-wave PAW code, using vdW-DF2, a nonlocal van der Waals functional, with spin. DFT starts from a learned potential's guess (PET-MAD or PET-OMat) where that lies near the starting structure, and from the starting structure too where the guess goes far. A few collinear magnetic orders are tried wherever a moment survives, and the relaxation keeps the starting symmetry unless such an order lowers it. All this is at 0 K, for perfectly ordered crystals, without zero-point energy, spin–orbit coupling or a Hubbard U. VASP gives the energies, forces and stresses, and our own optimiser moves the atoms and the cell, with the stress corrected for the finite cutoff."}, "values": {"volume_Å3_per_atom": 17.79, "density_g_per_cm3": 9.58, "formation_energy_eV_per_atom": -0.772, "band_gap_eV": 0.0, "magnetic_order": "none"}, "structure": {"cell": {"a": 5.845, "c": 9.622}, "sites": [["Zr", "2a", 0, 0, 0], ["Zr", "2c", "1/3", "2/3", 0.25], ["Pd", "6g", 0.5, 0, 0], ["Pd", "6h", 0.832, 0.664, 0.25]], "relaxed_in": "vdW-DF2", "starting_structure": "a measured one from the Crystallography Open Database", "before_relaxation": {"space_group": "P6_3/mmc", "cell": {"a": 5.612, "c": 9.235}, "sites": [["Zr", "2a", 0, 0, 0], ["Zr", "2c", "1/3", "2/3", 0.25], ["Pd", "6g", 0.5, 0, 0], ["Pd", "6h", 0.833, 0.666, 0.25]]}}, "measured": ["Measured at an unlisted temperature: a = 5.612 Å and c = 9.235 Å (Transactions of the Metallurgical Society of AIME 215, 976, 1959; COD 1523504). The relaxed volume is 13.0% larger. In the measured cell, the relaxed fractional coordinates put every atom within 0.01 Å of its measured place."], "notes_on_the_results": {"notes": ["Relaxed ZrPd₃: space group P6_3/mmc, 16 atoms in the primitive cell, 17.79 Å³ per atom, 9.58 g/cm³", "Neighbours: Zr1 has 12 Pd (6 at 2.92 and 6 at 2.95 Å) [cuboctahedron]. Zr2 has 12 Pd (6 at 2.92 and 6 at 2.94 Å) [anticuboctahedron]. Pd1 has 4 Zr (2 at 2.92 and 2 at 2.94 Å) and 8 Pd (4 at 2.92 and 4 at 2.93 Å) [cuboctahedron]. Pd2 has 8 Pd (2 at 2.90, 4 at 2.93 and 2 at 2.95 Å) and 4 Zr (2 at 2.92 and 2 at 2.95 Å) [anticuboctahedron].", "Formation energy: −0.772 eV per atom, from hcp Zr (space group P6_3/mmc) and fcc Pd (space group Fm-3m, ferromagnetic in vdW-DF2, unlike the real metal).", "Magnetism: no moments. No lower state came from starting with parallel spins.", "Band gap (vdW-DF2): none, so it is a metal. Its electrons could fill whole bands, but these overlap the next by at least 1.07 eV. The density of states at the Fermi level, averaged over about 0.1 eV, is 0.25 per eV per atom."]}, "run_times": {"this_calculation": ["VASP, vdW-DF2 single point, 4 runs (16 atoms): from 79 s (144 k-points, light settings) to 4.5 min (196 k-points) on 32 vCPUs, summing to 11 min.", "The learned potential PET-OMat, finite-difference Hessian to precondition DFT's relaxation (16 atoms): 11 s on 4 vCPUs (AMD EPYC).", "VASP, vdW-DF2 relaxation (16 atoms, 100 k-points, 4 steps): 5.7 min on 32 vCPUs (Intel Xeon).", "VASP, vdW-DF2 single point with band energies (16 atoms, 196 k-points, bands at 60 k-points): 5.0 min on 32 vCPUs (AMD EPYC).", "Together these used 11 vCPU-hours."]}}